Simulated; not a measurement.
{"formula": "Sc8CoNi2", "space_group": "C2/m", "property": "plasma frequency and Fermi velocity", "method": {"name": "r²SCAN", "program": "The DFT code and BoltzTraP2 26.3.1", "known_error": "In our tests on 28 metals, its plasma frequencies missed the measured ones by 13% in the median and were mostly too high, most of all in the magnets Fe and FeSn, at 1.7 and 2.6 times the measured."}, "notes": ["BoltzTraP2 interpolated the bands from 783 irreducible k-points. The sums over the Fermi surface are at 300 K, without spin–orbit coupling. The plasma frequency is Drude's, unscreened. All electrons are taken to have one mean free path λ, which isn't calculated. Correlations that make electrons heavier are left out.", "These are the figures of the magnetic order that is given, and can change much with that order.", "The remaining notes are on the crystal's structure and ground state.", "r²SCAN puts the magnetic metals Cr, Fe and Co too low in energy beside many of their compounds, so one that has been made can seem unstable, most of all where that element is among its competing phases.", "r²SCAN can give a metal moments that are too large, or that the real one lacks, and can choose the wrong order."], "caution": "The crystal's structure or ground state is in some doubt; see the notes after the results.", "values": {"plasma_frequency_eV": 1.79, "rms_fermi_velocity_1e5_m_per_s": 1.69, "resistivity_times_mean_free_path_1e-16_ohm_m2": 28.3, "lowest_plasma_frequency_eV": 1.35, "highest_plasma_frequency_eV": 2.22, "resistivity_times_mean_free_path_along_best_axis_1e-16_ohm_m2": 18.7, "resistivity_times_mean_free_path_along_worst_axis_1e-16_ohm_m2": 47.2, "spin_polarisation_of_current_percent": -13}, "structure": {"cell": {"a": 15.629, "b": 4.671, "c": 6.19, "beta": 108.97}, "sites": [["Sc", "4i", 0.0968, 0, 0.4467], ["Sc", "4i", 0.1696, 0, 0.9714], ["Sc", "4i", 0.3036, 0, 0.6923], ["Sc", "4i", 0.4676, 0, 0.2068], ["Co", "2a", 0, 0, 0], ["Ni", "4i", 0.318, 0, 0.304]], "relaxed_in": "r²SCAN", "starting_structure": "a calculated one from the Alexandria database"}, "ground_state": {"method": "r²SCAN", "program": "dft", "energy_above_hull_meV_per_atom": 3, "magnetic_order": "ferrimagnetic", "kind_of_order_is_decided_in_this_method": false}, "notes_on_the_results": {"notes": ["The plasma frequency is 2.22 eV along b, 1.69 at 12° from c and 1.35 at 12° from the normal to the bc plane, with a root mean square of 1.79.", "The resistivity times λ is 18.7 × 10⁻¹⁶ Ω m² along b, 31.8 at 12° from c and 47.2 at 12° from the normal to the bc plane, with a harmonic mean of 28.3.", "The mean plasma frequency is 1.18 eV for the majority spin and 1.34 eV for the minority spin, which add in squares. In these sums the two spins have 0.33 and 0.51 states per eV and atom, with root-mean-square velocities of 1.78 and 1.62 × 10⁵ m/s. With one relaxation time, the current's spin polarisation is 13%, in favour of the minority spin.", "The remaining notes are on the crystal's structure and ground state.", "The magnetic order is undecided, since the lowest states are too close to rank with confidence."]}, "run_times": {"this_property": ["r²SCAN single point with band energies, 6 runs (11 atoms, 480 k-points, spin-polarised): from 48 s (bands at 304 k-points) to 75 s (bands at 320 k-points) on 16 vCPUs (AMD EPYC), summing to 6.0 min.", "BoltzTraP2, band interpolation and Boltzmann transport, 3 runs (11 atoms): from 5 s (17 bands, 112 irreducible k-points) to 8 s (18 bands, 783 irreducible k-points) on 4 vCPUs (AMD EPYC), summing to 19 s.", "Together these used 97 vCPU-minutes."]}}